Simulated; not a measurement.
{"formula": "ZnPt(CN)4", "space_group": "P4_2/mcm", "property": "lattice thermal conductivity", "of": {"temperature_K": 300}, "method": {"name": "the phonons' Boltzmann equation with three-phonon, four-phonon and isotope scattering, and wave-like tunnelling between branches, on forces from r²SCAN", "program": "The DFT code, phono3py 4.13 and FourPhonon 1.3, with our own scripts for the force constants", "known_error": "In our tests near 300 K, some in PBEsol, crystals that were too anharmonic for this method or had imaginary modes came out at 0.3 to 4 times the measured value."}, "notes": ["Wavevectors q are in the reciprocal axes of the conventional cell.", "The values leave out spin–orbit coupling.", "The remaining notes are on the crystal's structure and ground state.", "The gap in r²SCAN is typically 20 to 30% too narrow, by our tests.", "With spin–orbit coupling a gap in r²SCAN is usually too narrow, so it needn't be nearer the real one than the gap without."], "caution": "Some of these results are doubtful; see the notes after them.", "structure": {"cell": {"a": 5.357, "c": 13.429}, "sites": [["Zn", "2b", 0, 0, 0.25], ["Pt", "2c", 0.5, 0.5, 0], ["C", "8o", 0.3154, 0.3154, 0.1033], ["N", "8o", 0.2055, 0.2055, 0.1631]], "relaxed_in": "r²SCAN", "starting_structure": "a measured one from the Crystallography Open Database"}, "values": {"conductivity_W_per_m_K": null}, "ground_state": {"method": "r²SCAN", "program": "dft", "energy_above_hull_meV_per_atom": 225, "magnetic_order": "none"}, "notes_on_the_results": {"notes": ["The conductivity isn't settled, since the calculation gives its phonons a mean width of 24.0% of their frequencies, counting none as over 100%, which is too wide for the method, whose limit is 8%. That width may be the method's error, since the crystal has stiff bonds, with phonons up to 2292 cm⁻¹, and where such bonds swing, as in a molecular ion, this method can overstate four-phonon scattering. Without four-phonon scattering, whose calculated rates are unsure once they are so high, the mean width would be 3.0%. The fitted force constants give no imaginary phonon.", "The solution itself came to 1.05 W/(m K), as a mean over directions. That and the figures below may be far off, and count as no values. In our tests, crystals that were too anharmonic mostly came out at 0.4 to 0.9 times their measured conductivities, but CuI at 4 times. The force constants were fitted to the forces in 64 randomly displaced supercells, with Born charges found by perturbation theory with r²SCAN.", "By direction, the solution came to 0.90 W/(m K) in the plane of a and b, and 1.35 along c.", "The heat capacity is 1.53 MJ/(m³ K). In displacements as large as classical thermal motion's, the cubic forces are 15% of the harmonic ones. The strongest bonds set that figure, which says little of a loosely held atom. Over all the modes, most of which carry little heat, the phonons' widths are on average 24.0% of their frequencies, and would be 3.0% without four-phonon scattering. Four-phonon collisions make 64% of the scattering of those that carry the heat.", "Half of the heat is carried by phonons below 55 cm⁻¹, and nine tenths below 156, in a spectrum that reaches 2292 and whose widest gap runs from 609 to 2235. Half is carried by free paths of over 2.0 nm, in modes that hold 3.0% of the heat capacity. Half is carried by phonons that are faster than 2.0 km/s, and half by those that live longer than 0.75 ps. These medians follow whichever modes still carry the heat, so more scattering can raise them.", "By frequency, in steps of 20 cm⁻¹ from zero, the shares of the heat are 24, 17, 11, 12, 11, 5, 4, 6 and 4%, with 5% above 180. By branch, counted from the lowest at each wavevector, the first 6 carry 17, 18, 4, 2, 19 and 4%, and the other 54 together 36%.", "These are the 8 modes with the largest shares of the heat on this mesh of 243 wavevectors, each with its number of equivalent wavevectors, its frequency, speed and lifetime, and their joint share: branch 2 at q = (1/9, 0, 1/3), ×8, 17 cm⁻¹, 1.8 km/s, 6.3 ps, 3.5%; branch 1 at q = (1/9, 0, 0), ×4, 5 cm⁻¹, 1.2 km/s, 26 ps, 3.2%; branch 1 at q = (2/9, 1/9, 0), ×8, 16 cm⁻¹, 2.3 km/s, 4.9 ps, 3.1%; branch 2 at q = (1/9, 0, 0), ×4, 12 cm⁻¹, 1.6 km/s, 12 ps, 2.6%; branch 5 at q = (1/9, 0, 1/3), ×8, 55 cm⁻¹, 4.2 km/s, 0.90 ps, 2.6%; branch 1 at q = (1/3, 2/9, 0), ×8, 21 cm⁻¹, 2.4 km/s, 3.5 ps, 2.2%; branch 5 at q = (4/9, 0, 1/3), ×8, 71 cm⁻¹, 4.5 km/s, 1.0 ps, 2.2%; branch 2 at q = (1/9, 1/9, 0), ×4, 11 cm⁻¹, 1.8 km/s, 8.8 ps, 2.1%. The modes nearest Γ also stand for the longer waves that the mesh misses, so their shares, and those of the lowest frequencies, depend on the mesh. The four-phonon rates are sampled at random, so the lifetime and share of a mode that is scattered mostly that way can be far off.", "It would be 105% higher without four-phonon scattering, 1% higher with one isotope of each element, and the same by relaxation times, which treat every collision as resisting the flow. Tunnelling between modes gives 66% of it, or 0.69 W/(m K), which is left out of the shares of the heat above. Our own correction for the longest sound waves, which phono3py's mesh samples poorly, gives 3% of the conductivity. In grains of 100 nm, whose walls scatter every phonon, it is 1.03 W/(m K), or 98% as much. Of the heat in those grains, tunnelling aside, half is carried below 59 cm⁻¹ and nine tenths below 159, and the lowest three branches carry 37%. With the bulk crystal's tunnelling, the conductivity within such a grain is 0.88 W/(m K) along a, 0.88 along b and 1.34 along c. Tunnelling isn't calculated again for the mean values without four-phonon scattering, with one isotope of each element and in grains, but is held at 0.69 W/(m K).", "By the fitted force constants, the lowest optical mode at Γ is 39 cm⁻¹, moving the atoms mostly perpendicular to c, with 72% of its kinetic energy on Pt, 10% on Zn and 10% on C; and the lowest mode of the waves that double the cell, at M, is 8 cm⁻¹, moving the atoms mostly along c, with 54% of its kinetic energy on Pt, 18% on Zn, 15% on N and 13% on C. Under 40 cm⁻¹ the fit can be off by tens of cm⁻¹, and can hide a weak instability.", "At 300 K its phonons are strongly damped. Heat then also shifts their frequencies, which is left out, and can change the value by a third or more. The widths and the four-phonon share may be too high, and the conductivity too low, since the crystal has stiff bonds, with phonons up to 2292 cm⁻¹, and where such bonds swing, as in a molecular ion, this method can overstate four-phonon scattering.", "In its harmonic spectrum, by frozen waves, a mode at Γ or on the zone's boundary is too soft, beside the calculation's noise, to be sure of its frequency or that it's real."]}, "run_times": {"this_property": ["Drawing of randomly displaced supercells: 2 s on 4 vCPUs (AMD EPYC).", "r²SCAN single point, 24 runs: from 15 s (60 atoms, 2 k-points) to 24 s (100 atoms, 1 k-point) on 4 vCPUs (AMD EPYC), summing to 7.5 min.", "r²SCAN single point, 44 runs: from 7 s (80 atoms, 2 k-points) to 28 s (100 atoms, 2×2×2 k-mesh) on 16 vCPUs (AMD EPYC), summing to 11 min.", "r²SCAN DFPT permittivity and Born charges with their ground state (20 atoms, 32 k-points, further k-points of its own for the field's response): 13 s on 16 vCPUs (AMD EPYC).", "phono3py and FourPhonon, phonon Boltzmann transport with three-phonon scattering and randomly sampled four-phonon processes, after a fit of force constants to given forces (20 atoms, 243 three-phonon q-points): 2.1 min on 16 vCPUs (AMD EPYC).", "Together these used 4.0 vCPU-hours."]}}